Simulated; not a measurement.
{"material": "amorphous SiO₂/largely crystalline HfO₂ with an oxide layer of 50% La and 50% Nb, at 10.9×10¹⁴ cations/cm²", "family": "thinner and thicker dipole layers between amorphous silica and largely crystalline hafnia", "design": {"dopant": "La", "codopant": "Nb", "share": 50, "cations": 12}, "added_cations_1e14_per_cm2": {"La": 5.44, "Nb": 5.44}, "method": "Learned potentials made this structure. NEP89 quenched the two films, and PET-MAD relaxed them, and then, with every mass set to 25 u, melted the middle of the stack at 5000 K, held it at 3200 K for 4.5 ps, cooled it to 1400 K in 9 ps and then to 100 K, and relaxed it. r²SCAN at 500 eV (PAW, Γ point, dipole correction) then relaxed it for up to 12 steps, towards 0.12 eV/Å. Atoms tagged 0 stayed where the potentials put them, and those tagged 2 moved as one body. The undoped stacks' and crystalline oxides' values were calculated beforehand in the DFT code, with the same PAW files. A threshold shift is the vacuum step of a blank, which is the same stack with a layer of HfO₂, less this stack's. The blank's layer has as many cations as this one. What HSE06 adds to the blank is taken from a blank with eight. No cell was tested for whether bonds still join the silica to the hafnia.", "check_against_measurements": "At this dose the method failed its check. With La, Al and Y, mean shifts from the blank were 0.37 V off, where predicting no shift gives 0.29, though the three came out in the measured order. From the stack with no layer, which wasn't the check's zero, they were 0.20 V off. The measured values were interpolated or scaled from other doses, and the other elements and quantities are unchecked at this one. Measured with La alone, in other stacks: −55 mV for each 10¹⁴/cm² (Suarez-Segovia et al., IEEE Electron Device Letters), and −0.35 V from a cap of unknown dose (Sato et al., VLSI Symposium 2008). No measured shift was compared for Nb.", "limits": "There is no silicon channel, gate metal or fixed charge, and the layer was put at the interface by hand. The potentials have no explicit long-range electrostatics. PET-MAD's energies favour large dipoles more than r²SCAN's do, so it probably exaggerates differences between layers. The slab's free faces can set its gap. The melt's height is fixed by an assumed volume for each oxide, which the added thickness mostly repeats.", "note": "This is one small glass. Its step scatters from glass to glass by 0.6 to 1.2 V, depending on the layer, so only the mean of many is a prediction. A state's shares are as the DFT code divides it among the atoms, and another division would give other shares.", "zero_of_the_shifts": "The blank only adds HfO₂ to HfO₂, which should shift nothing, yet its vacuum step lies 0.41 ± 0.05 V from that of the stack with no layer, for an unknown cause. So the zero of these shifts is unsure by about that much, and those from the blank were mostly more negative than the measured ones.", "threshold_shift_of_all_cells_V": {"mean": -0.447, "standard_error": 0.075, "cells": 128, "mean_from_the_stack_with_no_layer": -0.037}, "r2SCAN": {"vacuum_step_hafnia_less_silica_eV": -1.699, "slab_gap_eV": 3.917, "highest_filled_state_shares": {"O": 0.95, "Si": 0.0, "Hf": 0.02, "La": 0.01, "Nb": 0.01}, "lowest_empty_state_shares": {"O": 0.32, "Si": 0.0, "Hf": 0.05, "La": 0.03, "Nb": 0.59}, "threshold_shift_V": -0.248, "largest_force_left_eV_per_angstrom": 0.117, "dopants": {"La": {"effective_coordination_number": 6.12, "oxygen_bond_angstrom": 2.461, "share_of_its_oxygens_on_Si": 0.25, "share_of_its_oxygens_on_Hf": 0.36}, "Nb": {"effective_coordination_number": 4.65, "oxygen_bond_angstrom": 1.916, "share_of_its_oxygens_on_Si": 0.12, "share_of_its_oxygens_on_Hf": 0.36}}, "Si_O_Si_bridges": 43, "oxygens_on_one_Si": 10, "O_O_bonds": 0}, "structure_from_the_learned_potentials": {"cell_angstrom": [10.5, 10.5, 31.0], "elements": "O O O O O Si O Si O O O O Si O Si O Si O Si O O O O Si O Si Si Si O Si O O O Si O Si Si O Si Si O O Si O O Si O Si O O O O O O O Si Si O O O O Si O O O O O O Si O O Si O O O O Hf O Hf Hf Hf Hf O O O O O O O Hf O O O O O O Hf O Hf Hf O O O O O O Hf O O O O Hf O Hf O O O Hf O Hf O O O O Hf O O O O O Hf Hf Hf O O Hf Hf O O Hf O Hf Hf Hf O O O La O O Nb Nb O Nb O O Nb O O O O La La O O O O O O La O O O O Nb O Nb O La La", "tags": "111010001010100110011111111010010001111111010010001100111010000001000010112111222221212221211121221211112122112121212222221122122212111112112112111111111111111111111111111111111111", "positions_angstrom": [[3.505, 1.799, 10.168], [2.413, 7.714, 9.751], [6.514, 4.959, 11.323], [7.817, 4.798, 7.886], [10.091, 4.035, 12.069], [1.522, 1.25, 6.135], [5.402, 3.393, 7.629], [4.64, 0.647, 6.266], [2.746, 1.74, 15.274], [2.52, 8.545, 5.315], [4.45, 4.339, 9.734], [1.077, 5.396, 6.616], [4.242, 0.608, 9.281], [9.558, 6.74, 7.847], [8.636, 4.002, 6.729], [9.444, 0.939, 9.093], [2.239, 7.108, 11.248], [3.071, 0.876, 6.021], [10.462, 2.067, 8.488], [1.569, 8.252, 12.221], [3.008, 4.309, 14.664], [7.595, 6.709, 9.73], [1.768, 0.155, 11.45], [10.05, 5.453, 11.312], [9.841, 1.521, 11.662], [0.726, 9.602, 12.1], [6.189, 0.71, 11.397], [1.106, 8.886, 6.032], [8.852, 6.325, 11.956], [4.436, 5.568, 5.634], [0.708, 10.421, 5.572], [0.583, 2.829, 9.775], [4.964, 9.688, 5.632], [10.241, 6.297, 6.427], [1.336, 2.779, 5.529], [5.895, 9.307, 16.645], [5.341, 3.848, 11.075], [7.709, 0.222, 10.993], [2.732, 1.437, 11.562], [9.234, 0.43, 10.605], [3.647, 6.757, 11.867], [9.616, 5.06, 9.803], [2.011, 4.146, 6.162], [9.97, 9.53, 11.029], [1.316, 8.785, 7.659], [4.153, 4.334, 8.113], [1.74, 2.631, 12.082], [5.995, 3.208, 6.104], [0.04, 7.7, 5.649], [4.352, 5.691, 7.254], [1.055, 6.0, 11.247], [9.01, 2.059, 16.651], [7.597, 3.036, 5.999], [9.241, 5.176, 5.76], [2.93, 10.225, 9.094], [0.295, 2.795, 11.367], [7.298, 6.398, 11.331], [9.753, 3.099, 7.47], [6.618, 7.544, 12.226], [5.626, 4.54, 5.24], [3.855, 8.33, 7.554], [4.02, 8.399, 5.924], [4.667, 7.1, 5.188], [5.421, 1.825, 5.5], [1.115, 1.322, 7.68], [5.258, 10.425, 10.311], [2.792, 3.655, 7.515], [5.012, 0.698, 7.85], [2.661, 8.774, 8.576], [3.067, 4.83, 5.12], [4.425, 3.761, 12.41], [8.626, 5.834, 8.815], [7.054, 10.34, 17.101], [5.794, 5.757, 22.254], [2.279, 2.058, 25.879], [3.814, 10.133, 20.916], [4.77, 1.311, 20.641], [4.435, 4.924, 19.804], [7.529, 8.455, 25.452], [2.278, 5.869, 24.357], [0.529, 8.456, 25.455], [0.529, 3.205, 25.454], [7.529, 6.982, 24.064], [0.198, 7.634, 20.068], [0.528, 9.707, 23.87], [4.673, 2.298, 18.875], [0.53, 1.734, 24.064], [5.78, 7.31, 25.878], [0.529, 4.457, 23.872], [2.814, 0.581, 16.882], [9.277, 9.749, 25.825], [5.041, 6.262, 15.081], [3.443, 2.613, 21.319], [2.297, 5.072, 22.04], [9.278, 2.058, 25.878], [9.5, 6.043, 22.242], [4.029, 8.455, 25.455], [7.528, 1.733, 24.064], [7.971, 1.174, 18.268], [5.778, 5.869, 24.356], [9.129, 5.047, 17.463], [3.329, 7.335, 17.269], [6.157, 8.305, 21.814], [3.719, 4.95, 17.394], [2.278, 7.309, 25.88], [0.407, 5.047, 19.631], [5.778, 0.62, 24.354], [9.279, 7.308, 25.88], [5.931, 3.217, 21.136], [2.289, 7.76, 22.287], [4.027, 4.455, 23.873], [0.415, 8.284, 21.934], [7.528, 9.706, 23.868], [4.056, 8.424, 21.735], [4.027, 9.705, 23.871], [7.906, 2.85, 19.598], [2.276, 9.75, 25.828], [2.278, 0.62, 24.355], [0.529, 6.983, 24.065], [9.279, 0.62, 24.353], [5.778, 2.059, 25.879], [5.778, 4.501, 25.83], [5.992, 0.794, 22.296], [8.774, 8.435, 21.784], [7.528, 3.205, 25.455], [4.029, 1.733, 24.065], [1.218, 10.169, 16.326], [4.028, 6.982, 24.068], [7.526, 4.456, 23.871], [2.276, 4.5, 25.831], [7.765, 2.408, 21.605], [9.279, 5.869, 24.355], [7.42, 9.9, 21.635], [6.219, 5.476, 17.991], [0.838, 2.672, 20.672], [6.12, 3.726, 18.941], [4.217, 4.409, 21.76], [9.278, 4.498, 25.828], [9.569, 7.582, 17.554], [0.724, 0.844, 19.989], [5.779, 9.751, 25.827], [0.367, 4.413, 21.611], [7.574, 6.737, 21.755], [4.029, 3.204, 25.456], [1.095, 2.875, 17.249], [6.277, 8.754, 15.148], [10.366, 3.666, 14.818], [0.519, 8.004, 15.638], [0.092, 9.89, 13.556], [5.995, 10.454, 12.795], [3.916, 2.776, 14.017], [3.33, 5.912, 15.675], [8.228, 1.28, 14.311], [9.692, 6.465, 18.996], [3.705, 1.225, 12.814], [8.871, 0.738, 22.116], [4.599, 6.604, 18.388], [1.18, 5.724, 16.37], [8.007, 6.364, 19.874], [4.422, 10.0, 16.655], [9.192, 3.493, 22.098], [4.581, 8.14, 13.381], [7.423, 6.472, 16.067], [9.617, 0.42, 19.009], [6.67, 2.647, 17.298], [6.84, 0.466, 19.992], [8.929, 7.729, 14.809], [2.305, 1.002, 18.784], [7.661, 4.259, 15.027], [7.987, 9.358, 13.476], [5.925, 7.962, 17.6], [6.067, 2.331, 11.055], [5.496, 2.455, 14.836], [4.207, 7.486, 19.993], [0.06, 4.239, 16.512], [2.63, 7.368, 14.686], [7.413, 2.554, 15.47], [0.987, 10.035, 21.356], [2.517, 3.58, 18.971], [0.106, 1.38, 14.933]]}, "structure_after_r2SCAN": {"cell_angstrom": [10.5, 10.5, 31.0], "elements": "O O O O O Si O Si O O O O Si O Si O Si O Si O O O O Si O Si Si Si O Si O O O Si O Si Si O Si Si O O Si O O Si O Si O O O O O O O Si Si O O O O Si O O O O O O Si O O Si O O O O Hf O Hf Hf Hf Hf O O O O O O O Hf O O O O O O Hf O Hf Hf O O O O O O Hf O O O O Hf O Hf O O O Hf O Hf O O O O Hf O O O O O Hf Hf Hf O O Hf Hf O O Hf O Hf Hf Hf O O O La O O Nb Nb O Nb O O Nb O O O O La La O O O O O O La O O O O Nb O Nb O La La", "tags": "111010001010100110011111111010010001111111010010001100111010000001000010112111222221212221211121221211112122112121212222221122122212111112112112111111111111111111111111111111111111", "positions_angstrom": [[3.512, 1.872, 10.133], [2.402, 7.752, 9.776], [6.569, 5.091, 11.32], [7.817, 4.798, 7.886], [10.107, 4.083, 12.052], [1.522, 1.25, 6.135], [5.402, 3.393, 7.629], [4.64, 0.647, 6.266], [3.055, 2.026, 15.315], [2.52, 8.545, 5.315], [4.489, 4.416, 9.713], [1.077, 5.396, 6.616], [4.237, 0.647, 9.283], [9.558, 6.74, 7.847], [8.636, 4.002, 6.729], [9.457, 0.932, 9.071], [2.268, 7.185, 11.296], [3.071, 0.876, 6.021], [10.462, 2.067, 8.488], [1.513, 8.289, 12.265], [3.366, 4.589, 14.687], [7.638, 6.771, 9.707], [1.918, 0.202, 11.468], [10.109, 5.507, 11.302], [9.846, 1.585, 11.626], [0.822, 9.718, 12.122], [6.236, 0.851, 11.376], [1.106, 8.886, 6.032], [8.927, 6.398, 11.935], [4.436, 5.568, 5.634], [0.708, 10.421, 5.572], [0.596, 2.856, 9.75], [4.964, 9.688, 5.632], [10.241, 6.297, 6.427], [1.336, 2.779, 5.529], [6.231, 9.687, 16.654], [5.41, 3.979, 11.036], [7.724, 0.294, 10.939], [2.809, 1.55, 11.579], [9.256, 0.474, 10.593], [3.697, 6.942, 11.912], [9.646, 5.095, 9.802], [2.011, 4.146, 6.162], [10.021, 9.621, 11.101], [1.316, 8.785, 7.659], [4.153, 4.334, 8.113], [1.734, 2.68, 12.076], [5.995, 3.208, 6.104], [0.04, 7.7, 5.649], [4.352, 5.691, 7.254], [1.132, 6.018, 11.272], [9.374, 2.472, 16.584], [7.597, 3.036, 5.999], [9.241, 5.176, 5.76], [2.953, 10.226, 9.098], [0.305, 2.85, 11.338], [7.385, 6.52, 11.32], [9.753, 3.099, 7.47], [6.76, 7.713, 12.191], [5.626, 4.54, 5.24], [3.855, 8.33, 7.554], [4.02, 8.399, 5.924], [4.667, 7.1, 5.188], [5.421, 1.825, 5.5], [1.115, 1.322, 7.68], [5.262, 10.531, 10.356], [2.792, 3.655, 7.515], [5.012, 0.698, 7.85], [2.661, 8.774, 8.576], [3.067, 4.83, 5.12], [4.455, 3.925, 12.333], [8.626, 5.834, 8.815], [7.415, 10.715, 17.077], [6.236, 6.204, 22.221], [2.74, 2.516, 25.846], [4.27, 10.536, 20.912], [5.206, 1.715, 20.625], [4.835, 5.33, 19.769], [7.99, 8.913, 25.419], [2.738, 6.327, 24.324], [0.989, 8.914, 25.422], [0.99, 3.663, 25.421], [7.99, 7.44, 24.031], [0.641, 7.999, 20.042], [0.989, 10.165, 23.837], [5.058, 2.689, 18.859], [0.99, 2.192, 24.032], [6.24, 7.768, 25.845], [0.99, 4.915, 23.839], [3.097, 0.863, 16.913], [9.737, 10.207, 25.792], [5.348, 6.574, 15.066], [3.899, 3.021, 21.324], [2.741, 5.49, 21.971], [9.738, 2.516, 25.845], [9.962, 6.501, 22.222], [4.49, 8.913, 25.422], [7.988, 2.19, 24.031], [8.373, 1.574, 18.199], [6.238, 6.327, 24.323], [9.47, 5.457, 17.423], [3.659, 7.67, 17.282], [6.616, 8.748, 21.794], [4.12, 5.294, 17.372], [2.739, 7.766, 25.848], [0.809, 5.425, 19.57], [6.238, 1.078, 24.321], [9.739, 7.766, 25.847], [6.38, 3.661, 21.07], [2.743, 8.175, 22.296], [4.487, 4.913, 23.84], [0.868, 8.668, 21.892], [7.989, 10.164, 23.835], [4.51, 8.824, 21.72], [4.487, 10.163, 23.838], [8.323, 3.278, 19.47], [2.737, 10.208, 25.796], [2.738, 1.078, 24.322], [0.989, 7.441, 24.032], [9.739, 1.078, 24.32], [6.239, 2.517, 25.846], [6.238, 4.959, 25.798], [6.461, 1.254, 22.268], [9.227, 8.877, 21.76], [7.989, 3.662, 25.422], [4.489, 2.191, 24.032], [1.512, 10.472, 16.298], [4.489, 7.439, 24.035], [7.987, 4.914, 23.838], [2.736, 4.958, 25.798], [8.208, 2.829, 21.469], [9.739, 6.327, 24.322], [7.881, 10.339, 21.611], [6.577, 5.874, 17.946], [1.272, 3.089, 20.694], [6.496, 4.124, 18.876], [4.663, 4.829, 21.723], [9.738, 4.956, 25.795], [9.993, 7.997, 17.52], [1.086, 1.262, 20.008], [6.24, 10.208, 25.795], [0.796, 4.852, 21.565], [8.026, 7.175, 21.725], [4.489, 3.662, 25.423], [1.427, 3.217, 17.267], [6.551, 9.092, 15.163], [10.774, 3.992, 14.786], [0.809, 8.32, 15.532], [0.292, 10.138, 13.587], [6.096, 10.675, 12.82], [4.165, 3.018, 14.018], [3.644, 6.211, 15.69], [8.524, 1.556, 14.32], [10.106, 6.867, 18.938], [3.792, 1.435, 12.831], [9.34, 1.193, 22.067], [4.971, 7.007, 18.379], [1.522, 6.026, 16.357], [8.433, 6.808, 19.845], [4.771, 10.395, 16.705], [9.571, 3.982, 21.993], [4.805, 8.37, 13.316], [7.706, 6.802, 16.005], [10.0, 0.838, 18.984], [7.008, 3.024, 17.22], [7.291, 0.929, 19.976], [9.186, 8.031, 14.746], [2.654, 1.373, 18.802], [8.002, 4.586, 14.943], [8.183, 9.699, 13.516], [6.271, 8.364, 17.631], [6.134, 2.463, 11.013], [5.821, 2.739, 14.705], [4.593, 7.886, 19.992], [0.373, 4.542, 16.502], [2.953, 7.696, 14.707], [7.709, 2.9, 15.401], [1.425, 10.422, 21.315], [2.909, 3.952, 18.954], [0.437, 1.697, 14.89]]}, "run_times": ["melt and quench of 2 cells with the learned potential PET-MAD, 64 runs (180 atoms): 2,250 to 5,180 s each on 4 vCPUs (AMD EPYC, Intel Xeon).", "r²SCAN relaxation, 128 runs (180 atoms): 137 to 967 s each on 16 vCPUs (AMD EPYC, Intel Xeon).", "HSE06 single point, 4 runs (180 atoms): 591 to 1,078 s each on 16 vCPUs (AMD EPYC, Intel Xeon)."]}